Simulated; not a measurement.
{"formula": "Hf2TiZn", "space_group": "P4/mmm", "property": "electric field gradients and quadrupole couplings", "method": {"name": "r²SCAN", "program": "dft", "known_error": "In our tests on 74 crystals, none a known magnet or with a U, 83 quadrupole couplings lay typically 10% from the measured ones, but small ones can be far off, and in four salts with nearly degenerate d orbitals Fe's Mössbauer splittings were mostly 1.6 to 3 times too large."}, "notes": ["The gradients are for atoms at rest. Vzz is the tensor's principal value of largest size. A coupling is the size of eQVzz/h, for the isotope's tabulated quadrupole moment Q (Stone, IAEA, INDC(NDS)-0833, 2021).", "Spin–orbit coupling is left out, which can move the gradients at and beside Hf. In our tests it moved some heavy elements' by next to nothing, and Bi's in Bi₂Se₃ by over half.", "The gradients are those of the magnetic state, whose order, uneven filling of the orbitals or slight distortion can give a site a gradient or an asymmetry that the structure's symmetry forbids. Where it makes a site's atoms differ, the largest is given. An NQR line leaves out the hyperfine field of that order, which would split it.", "The remaining notes are on the crystal's structure and ground state.", "r²SCAN can give a metal moments that are too large, or that the real one lacks, and can choose the wrong order."], "caution": "Some of these results are doubtful; see the notes after them.", "structure": {"cell": {"a": 3.276, "c": 7.102}, "sites": [["Hf", "2g", 0, 0, 0.2583], ["Ti", "1c", 0.5, 0.5, 0], ["Zn", "1d", 0.5, 0.5, 0.5]], "relaxed_in": "r²SCAN", "starting_structure": "a calculated one from the Alexandria database"}, "values": {"sites": {"Hf": {"Vzz_1e21_V_per_m2": -0.24, "asymmetry": 0.0, "isotope": "177Hf", "quadrupole_coupling_size_MHz": 19.4, "highest_NQR_line_MHz": 4.16}, "Ti": {"Vzz_1e21_V_per_m2": 2.95, "asymmetry": 0.0, "isotope": "49Ti", "quadrupole_coupling_size_MHz": 17.6, "highest_NQR_line_MHz": 3.78}, "Zn": {"Vzz_1e21_V_per_m2": -1.64, "asymmetry": 0.0, "Vzz_axis": "along c", "isotope": "67Zn", "quadrupole_coupling_size_MHz": 4.85, "highest_NQR_line_MHz": 1.46}}}, "ground_state": {"method": "r²SCAN", "program": "dft", "energy_above_hull_meV_per_atom": 50, "magnetic_order": "antiferromagnetic"}, "notes_on_the_results": {"notes": ["At Hf and Ti, a coarser mesh of k-points may change the gradient by up to a quarter, or by 0.04 × 10²¹ V/m² where it is small."]}, "run_times": {"this_property": ["r²SCAN single point with electric field gradients, 2 runs (8 atoms, spin-polarised): 26 s (1,210 k-points) and 49 s (2,592 k-points) on 16 vCPUs (AMD EPYC)."]}}